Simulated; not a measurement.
{"formula": "PbCdF6", "space_group": "R-3", "property": "band gap", "method": {"name": "HSE06, without phonons or spin–orbit coupling, but for the values that name the coupling", "program": "dft"}, "notes": ["The change that spin–orbit coupling makes to the gap is from HSE06 made self-consistent with it.", "Coordinates of k are in the reciprocal axes of the conventional cell."], "structure": {"cell": {"a": 5.315, "c": 15.34}, "sites": [["Pb", "3a", 0, 0, 0], ["Cd", "3b", 0, 0, 0.5], ["F", "18f", 0.0114, 0.3215, 0.0796]], "relaxed_in": "r²SCAN", "starting_structure": "a calculated one from the Materials Project"}, "values": {"band_gap_eV": 4.3, "gap_type": "direct", "valence_top_at": "Γ", "conduction_bottom_at": "Γ", "least_direct_gap_eV": 4.3, "band_gap_with_spin_orbit_eV": 4.3, "least_direct_gap_with_spin_orbit_eV": 4.3}, "ground_state": {"method": "r²SCAN", "program": "dft", "energy_above_hull_meV_per_atom": 0, "band_gap_eV": 3.06, "band_gap_with_spin_orbit_eV": 3.06, "magnetic_order": "none"}, "notes_on_the_results": {"notes": ["The valence bands are as high at the zone-boundary point k = (0, 0.5, 1), to within 0.01 eV."], "on_the_method": {"known_error": "In our tests on ten ionic halides to which it gave 4 to 6 eV, HSE06 was 1.1 to 2.6 eV narrower than the measured band gap."}}, "run_times": {"this_property": ["HSE06 single point with band energies, 2 runs (8 atoms, 50 k-points): 6 s (bands at 2 k-points) and 15 s (bands at 1 k-point) on 16 vCPUs.", "HSE06+SOC single point with band energies (8 atoms, 50 k-points, bands at 1 k-point): 48 s on 16 vCPUs (Intel Xeon).", "Together these used 18 vCPU-minutes."]}}